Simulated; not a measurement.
{"defect": "a vacancy of Ru", "place": "in the electrode's outer plane at interface 1", "stack": "amorphous HfO₂ between Ru(0001) electrodes", "series": ["The electrode's outermost Ru site at interface 1, in a stack of amorphous HfO₂ between Ru(0001) electrodes, by what takes it", "A vacancy of Ru, in a stack of amorphous HfO₂ between Ru(0001) electrodes, by its depth"], "model": "The clean cell has 204 atoms and an area of 95 Å², with sides of 9.8 and 9.8 Å. It repeats the electrode and the oxide with no vacuum, so it's a shorted capacitor with two interfaces, whose outer planes of metal are 19.0 Å apart. The electrode is 5 atomic planes of hcp Ru(0001). It has r²SCAN's lattice. The oxide has its exact formula, with no further oxygen for the electrode. So thin a glass lies partly in layers along the electrodes. The learned potential PET-MAD melted the oxide and cooled it over 19 ps to its bulk's density, with springs that kept the electrode whole and the layers from mixing. r²SCAN took the lowest of 2 such stacks, tried 14 local disturbances on it (none of the last round lowered it by over 0.06 eV), and relaxed its atoms and period. It is one model, and a real interface has many structures. A barrier comes from a straight line through the oxide's inner potentials, extended towards the metal, though in a glass they can bend. ", "method": "Plane-wave PAW DFT, with waves that fade out about a cutoff of 510 eV and end at 561, a shifted 2×2×1 k-mesh and 0.2 eV of Gaussian smearing, extrapolated to none. The meta-GGA r²SCAN relaxed all the atoms. The screened hybrid HSE06, the meta-GGA LAK and the GGA PBEsol are single points on its structures. Each functional's last run had a search for lower electronic states, and a free spin unless a note says otherwise. A hybrid gives the oxide the widest gap of these, and is the least suited to the metal. The learned potential PET-MAD relaxed 13 starts at this site. r²SCAN relaxed 2 of the resulting forms. Before r²SCAN's lowest form was chosen, another learned potential relaxed 64 distortions of the best so far, which gave no new form to try. The lattice is the clean stack's. Every formation energy includes r²SCAN's step to a 4×4×1 mesh, which is +0.03 eV. The oxide's band edges are its bulk's in the same functional, lined up by the potential at its inner atoms. A glass's lie in the tails of its bands. The cell is neutral, so any charge on the defect comes from the electrodes, whose Fermi level sets it. Every value is for this cell's 10.5 × 10¹³ defects per cm², with no correction to a lone defect. Inside the oxide that density favours smaller charges, lowers a positive defect's levels and raises a negative one's. No value has vibrations or temperature.", "known_errors": "Against 10 measured barriers for electrons, in stacks with stoichiometric interfaces, HSE06 was 1.34 eV off on average (42% of their size), mostly too low. That failed our check, as it did no better between like cases than predicting no change. Against 8 measured barriers for electrons, in stacks with oxidised interfaces, HSE06 was 0.80 eV off on average (25% of their size), mostly too low. That failed our check, as it did no better between like cases than predicting no change. A defect's shift of the barrier had the measured sign in 9 of 9 cases in HSE06, as a median over sites, though 7 of those medians were under 0.1 eV. No formation energy or size of a shift was checked. Where this model's barriers differ from a real gate's, a defect inside the oxide can take another charge there, and its energy differs by about its charge times that. In r²SCAN, doubling the cell's area (at one k-point) lowered the formation energies of charged defects inside the oxide by 0.07 to 0.21 eV in HfO₂ (four cases, averaging 3.5% of their mean size) and by 0.4 to 0.5 eV in SiO₂ (three, 23%). It moved two in amorphous Al₂O₃ by −0.1 and +0.7 eV, the second of which had rebuilt the small cell's glass, and two at an interface by up to 0.06 eV. A harder search, from other random starts, agreed within 0.02 eV in 22 of 23 sampled cases, and lowered one O vacancy in a glass by 1.4 eV (23%). Both used only PET-MAD. Further starts from another learned potential lowered 5 of 50 cases by over 0.1 eV, by a median of 0.4 eV (19%) and up to 4.8, and the method says whether this case had those. No search annealed, so a lower form can still be missed, above all in a glass.", "notes": ["With a free spin HSE06 makes a false magnet of this electrode (0.26 μB on its average atom), so its values here have no spin."], "conventions": "A formation energy exchanges atoms with hcp Ru. A solid element has its r²SCAN structure and no spin, and a hybrid's energy for a metal is a doubtful zero. Edges and peaks count from the Fermi level, and the near atoms' places from the defect, with z rising through the oxide from interface 1 to 2. The barrier runs from the Fermi level to the oxide's conduction edge. The bands' shift fades towards a far electrode because the two are shorted. The barrier's shift follows that of the bands back to the nearer interface, and a positive one raises the electrode's effective work function.", "the_site_in_the_clean_stack_in_r²SCAN": [{"atom": "Ru66", "bonds_angstrom": ["Ru 2.54", "Ru 2.57", "Ru 2.58", "Ru 2.64", "Ru 2.66", "Ru 2.69", "Hf 2.69", "Ru 2.74", "Ru 2.74", "Ru 2.75"], "bader_charge": -0.37}], "formation_energy_eV": {"HSE06": 1.8, "LAK": 1.25, "r²SCAN": 1.68, "PBEsol": 1.87}, "electron_barrier_of_the_clean_interface_eV": {"HSE06": 2.34, "LAK": 1.93, "r²SCAN": 1.87, "PBEsol": 1.6}, "shift_of_that_barrier_eV": {"HSE06": -0.11, "LAK": -0.1, "r²SCAN": -0.1, "PBEsol": -0.09}, "agreement_of_the_functionals": {"formation_energy": "the same sign in all, with a spread of 0.62 eV, or 38% of its mean size", "shift_of_the_barrier": "the same sign in all, with a spread of 0.02 eV, or 20% of its mean size"}, "relaxed_structure": {"r²SCAN": {"bonds_angstrom": {"Ru52": {"Ru53": 2.61, "Ru65": 2.61, "Ru69": 2.61, "Ru49": 2.65, "Ru36": 2.67, "Ru39": 2.69, "Ru48": 2.71, "Ru56": 2.71, "Ru35": 2.72, "Ru55": 2.73, "Ru51": 2.76}, "Ru53": {"Ru70": 2.55, "Ru52": 2.61, "Ru67": 2.61, "Ru36": 2.64, "Ru49": 2.65, "Ru40": 2.68, "Ru37": 2.7, "Ru50": 2.7, "Ru56": 2.71, "Ru57": 2.73, "Ru54": 2.74}, "Ru49": {"Ru62": 2.59, "Ru36": 2.6, "Ru52": 2.65, "Ru53": 2.65, "Ru32": 2.66, "Ru33": 2.67, "Ru48": 2.67, "Ru63": 2.68, "Ru50": 2.69, "Ru60": 2.69, "Ru46": 2.72}, "Ru62": {"Ru48": 2.58, "Ru49": 2.59, "Ru60": 2.62, "Ru73": 2.66, "Ru65": 2.66, "Ru63": 2.68, "Ru74": 2.82, "Ru61": 2.83, "Hf108": 3.01}, "Ru69": {"O122": 2.29, "Ru56": 2.58, "Ru52": 2.61, "Ru55": 2.64, "Ru70": 2.7, "Ru72": 2.73, "Ru73": 2.77, "Ru68": 2.79, "Ru65": 2.8}, "Ru65": {"O114": 2.15, "Ru52": 2.61, "Ru48": 2.62, "Ru68": 2.63, "Ru51": 2.63, "Ru62": 2.66, "Ru64": 2.66, "Ru61": 2.72, "Ru69": 2.8, "Hf108": 3.52}}, "distances_across_the_vacancy_angstrom": {"Ru53–Ru70": {"now": 2.55, "clean": 2.57}, "Ru49–Ru62": {"now": 2.59, "clean": 2.6}, "Ru53–Ru67": {"now": 2.61, "clean": 2.61}, "Ru52–Ru65": {"now": 2.61, "clean": 2.63}, "Ru52–Ru69": {"now": 2.61, "clean": 2.64}, "Ru49–Ru63": {"now": 2.68, "clean": 2.68}}, "largest_move_of_a_host_atom_angstrom": {"within 5 Å": 0.17, "beyond": 0.09}, "near_atoms_angstrom": {"Ru52": [-0.39, 1.43, -1.94], "Ru53": [-1.11, -1.08, -1.98], "Ru49": [1.47, -0.46, -2.04], "Ru62": [2.53, 0.62, 0.06], "Hf103": [0.14, -0.82, 2.49], "Ru69": [-1.94, 1.87, 0.12], "Ru63": [1.85, -1.97, 0.14], "Ru65": [0.76, 2.6, 0.08], "Ru67": [-0.76, -2.63, 0.09], "Ru70": [-2.66, -0.73, 0.02], "O168": [0.98, 0.92, 3.25], "O86": [1.71, -2.19, 2.37], "O120": [-0.73, -2.82, 2.23], "Ru48": [2.23, 2.1, -2.02], "O122": [-2.14, 1.8, 2.4], "Ru56": [-3.03, 0.83, -1.98], "Ru50": [0.74, -3.04, -2.01], "O114": [0.02, 3.71, 1.77], "Ru36": [-0.01, -0.04, -4.14], "Hf108": [2.88, 1.84, 2.79], "Ru60": [4.08, 0.18, -2.01], "Ru55": [-2.26, 3.42, -2.0], "Ru51": [0.37, 4.08, -2.06], "Ru46": [3.36, -2.4, -2.01], "Ru57": [-3.75, -1.8, -2.03], "Ru54": [-1.89, -3.7, -2.03], "Ru68": [-1.05, 4.51, -0.01], "Ru61": [3.38, 3.31, -0.01], "Ru64": [1.18, -4.6, -0.07], "Ru74": [4.57, -1.32, 0.05], "Ru73": [-4.66, 1.33, 0.07], "Ru39": [-1.88, 1.89, -4.13], "Ru35": [0.74, 2.54, -4.15], "Ru40": [-2.62, -0.68, -4.16], "Ru37": [-0.73, -2.61, -4.17], "Ru32": [2.62, 0.61, -4.18], "Ru33": [1.86, -1.97, -4.2], "Ru72": [-3.8, 3.86, 0.01]}}}, "other_minima_without_the_electronic_search": {"r²SCAN": [{"eV_higher": 0.83}]}, "electrons": {"HSE06": {"oxide_edges_nearest_the_defect_in_the_clean_stack_eV": {"valence": -3.22, "conduction": 2.34}, "bader_charges": {"Ru52": 0.04, "Ru53": 0.02, "Ru49": 0.01, "Ru62": -0.38, "Ru69": 0.06, "Ru65": 0.1}, "their_changes_from_the_clean_stack": {"Ru52": 0.0, "Ru53": 0.0, "Ru49": -0.02, "Ru62": -0.07, "Ru69": -0.05, "Ru65": -0.03}, "shift_of_the_oxide's_bands_eV_by_distance_from_that_interface": {"4 Å": -0.06, "7 Å": -0.08, "10 Å": -0.08, "12 Å": -0.06, "15 Å": -0.04}}, "LAK": {"oxide_edges_nearest_the_defect_in_the_clean_stack_eV": {"valence": -2.66, "conduction": 1.93}, "bader_charges": {"Ru52": 0.05, "Ru53": 0.04, "Ru49": 0.03, "Ru62": -0.38, "Ru69": 0.07, "Ru65": 0.11}, "their_changes_from_the_clean_stack": {"Ru52": 0.01, "Ru53": 0.0, "Ru49": -0.01, "Ru62": -0.07, "Ru69": -0.04, "Ru65": -0.03}, "spin_on_the_near_atoms_muB": 0.29, "shift_of_the_oxide's_bands_eV_by_distance_from_that_interface": {"4 Å": -0.05, "7 Å": -0.07, "10 Å": -0.07, "12 Å": -0.05, "15 Å": -0.03}}, "r²SCAN": {"oxide_edges_nearest_the_defect_in_the_clean_stack_eV": {"valence": -2.58, "conduction": 1.87}, "bader_charges": {"Ru52": 0.04, "Ru53": 0.03, "Ru49": 0.02, "Ru62": -0.37, "Ru69": 0.07, "Ru65": 0.11}, "their_changes_from_the_clean_stack": {"Ru52": 0.0, "Ru53": 0.0, "Ru49": -0.02, "Ru62": -0.07, "Ru69": -0.04, "Ru65": -0.03}, "spin_on_the_near_atoms_muB": 0.0, "shift_of_the_oxide's_bands_eV_by_distance_from_that_interface": {"4 Å": -0.05, "7 Å": -0.07, "10 Å": -0.07, "12 Å": -0.05, "15 Å": -0.03}}, "PBEsol": {"oxide_edges_nearest_the_defect_in_the_clean_stack_eV": {"valence": -2.29, "conduction": 1.6}, "bader_charges": {"Ru52": 0.03, "Ru53": 0.03, "Ru49": 0.01, "Ru62": -0.34, "Ru69": 0.07, "Ru65": 0.1}, "their_changes_from_the_clean_stack": {"Ru52": 0.0, "Ru53": 0.0, "Ru49": -0.02, "Ru62": -0.06, "Ru69": -0.04, "Ru65": -0.03}, "spin_on_the_near_atoms_muB": 0.0, "shift_of_the_oxide's_bands_eV_by_distance_from_that_interface": {"4 Å": -0.04, "7 Å": -0.06, "10 Å": -0.06, "12 Å": -0.04, "15 Å": -0.02}}}, "run_times": ["search of the defect's forms with the learned potential PET-MAD (203 atoms): 367 s on 16 vCPUs (AMD EPYC).", "relaxation with r²SCAN, 3 runs (203 to 204 atoms): 102 to 246 s each on 16 vCPUs (AMD EPYC, Intel Xeon).", "single point with r²SCAN, 4 runs (203 to 204 atoms): 483 to 1,146 s each on 16 vCPUs (AMD EPYC, Intel Xeon).", "relaxations with a learned potential, and not DFT (203 atoms): 9 s on one shared H100.", "single point with HSE06, 3 runs (203 to 204 atoms): 62 to 1,235 s each on one H200.", "single point with LAK, 2 runs (203 to 204 atoms): 6,184 to 6,884 s each on 16 vCPUs (AMD EPYC, Intel Xeon).", "single point with PBEsol, 2 runs (203 to 204 atoms): 479 to 504 s each on 16 vCPUs (AMD EPYC)."]}